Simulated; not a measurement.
{"formula": "CaRhIn", "space_group": "Pnma", "property": "vacancy", "of": {"defect": "Rh vacancy", "charge": 0}, "method": {"name": "r²SCAN supercell, relaxed in a fixed cell", "program": "dft", "known_error": "In 25 pure metals the vacancy's energy was 0.3 eV from the measured one on average and up to 1.1 eV off; no alloy or metallic compound was checked, and of magnetic compounds only two oxides, whose O vacancies were 0.3 and 0.9 eV too high."}, "notes": ["It is in a supercell of 48 atoms that repeats every 11.0 Å.", "In the compound the chemical potential of Rh is at most its element's, and wherever it is lower, the vacancy costs less by as much."], "structure": {"cell": {"a": 7.303, "b": 4.339, "c": 8.254}, "sites": [["Ca", "4c", 0.0246, 0.25, 0.1766], ["Rh", "4c", 0.2786, 0.25, 0.8772], ["In", "4c", 0.1507, 0.25, 0.5669]], "relaxed_in": "r²SCAN", "starting_structure": "a calculated one from the Materials Project"}, "values": {"formation_energy_with_its_atom_put_in_its_element_eV": 0.95, "the_same_with_no_atom_moved_eV": 1.03, "element_as": "fcc Rh (space group Fm-3m)", "change_of_net_moment_muB": 0.0}, "ground_state": {"method": "r²SCAN", "program": "dft", "energy_above_hull_meV_per_atom": 0, "magnetic_order": "none"}, "notes_on_the_results": {"notes": ["Relaxing moves the nearest atoms: 4 In by 0.01 Å outwards on average; 5 Ca by 0.06 Å outwards on average.", "A learned potential (PET-OMat) gave DFT its first guess, and found no other low minimum by pushing the atoms around this vacancy."]}, "run_times": {"this_property": ["The learned potential PET-OMat, relaxations of a supercell with a vacancy (47 atoms, 1 defect position): 41 s on 16 vCPUs (Intel Xeon).", "r²SCAN relaxation in a fixed cell, 2 runs (16 k-points, 4 steps): 38 s (47 atoms) and 40 s (48 atoms) on 16 vCPUs (AMD EPYC).", "r²SCAN single point, 5 runs: from 16 s (12 atoms, 512 k-points) to 2.4 min (47 atoms, 128 k-points) on 16 vCPUs (AMD EPYC), summing to 4.8 min.", "r²SCAN single point (12 atoms, 64 k-points): 14 s on 4 vCPUs (AMD EPYC).", "Together these used 1.8 vCPU-hours.", "Its runs, timed or not, include those on the perfect crystal, but not any shared ones behind its element's energy."]}}